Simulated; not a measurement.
{"formula": "MnNiPd2", "space_group": "P4/mmm", "property": "magnetocrystalline anisotropy and orbital moments", "method": {"name": "r²SCAN with spin–orbit coupling, in the projected form, by second variation, summed by tetrahedra", "program": "dft", "known_error": "On 20 ferromagnetic metals in our tests, given their measured structures and orders, it had the measured easy direction for 16 and the anisotropy constant within a factor of two for 10, but another order can reverse its sign. r²SCAN has no unique form for spins that can tilt. On 60 random magnets with small cells, in the DFT code but with smearing, older PAW data and coarser k-meshes, the spin–orbit part in its multicollinear form, which we trust less, differed from the projected form's by a median of 21%, and had the other sign for 6. In the projected form, second variation came within 10% of self-consistent runs for 56 of the 58 of those that had both."}, "notes": ["The anisotropy field is 2K/M, the magnetic hardness is √(K/μ₀M²), and the bound on the energy product is for a coercivity as large as that field.", "The anisotropy is for 0 K, and includes the dipolar energy. We haven't tested the orbital moments against measurements.", "The remaining notes are on the crystal's structure and ground state.", "r²SCAN can give a metal moments that are too large, or that the real one lacks, and can choose the wrong order."], "values": {"anisotropy_constant_MJ_per_m3": 0.36, "anisotropy_energy_meV_per_magnetic_atom": 0.062, "easy_axis": "c", "direction_is_clear_of_the_k_point_error": true, "anisotropy_field_T": 0.8, "magnetic_hardness_parameter": 0.6, "bound_on_the_energy_product_kJ_per_m3": 254, "spin_magnetisation_T": 1.13, "orbital_moments_μB": {"spins along c": {"Mn": 0.013, "Ni": 0.055, "Pd": 0.024}, "spins along a": {"Mn": 0.009, "Ni": 0.062, "Pd": 0.021}}}, "structure": {"cell": {"a": 3.865, "c": 3.672}, "sites": [["Mn", "1a", 0, 0, 0], ["Ni", "1c", 0.5, 0.5, 0], ["Pd", "2e", 0, 0.5, 0.5]], "relaxed_in": "r²SCAN", "starting_structure": "a calculated one from the Alexandria database"}, "ground_state": {"method": "r²SCAN", "program": "dft", "energy_above_hull_meV_per_atom": 65, "magnetic_order": "ferromagnetic"}, "notes_on_the_results": {"notes": ["Spin–orbit coupling is added to the collinear state by second variation. In r²SCAN the spin moments within atomic spheres are Mn 4.01, Ni 0.81, Pd 0.29 μB. The magnetic atoms are taken to be those of Mn and Ni.", "The easy axis is c. Spins at right angles to it, along a, cost 0.062 meV per magnetic atom more, so K = 0.360 MJ/m³, to within about 0.035 from the k-points and how they are summed.", "In meV per magnetic atom, the energy along a less that along c is made of +0.065 from spin–orbit coupling in second variation with smearing, +0.003 from removing the smearing and −0.007 from the dipolar fields between the atoms (without a sample's shape). Half the change in each element's spin–orbit energy is Mn −0.032, Ni +0.077, Pd +0.015. That splits what two elements cause together equally between them, and would add up to the first part if second order were exact.", "Orbital moments are means over a site's atoms, projected on orthogonalised (Löwdin) atomic orbitals, in second variation, and positive where parallel to the atom's spin.", "The dipolar part is summed over the spin density of the run without spin–orbit coupling. It leaves out each atom's field on itself, taking an atom to be all the points that lie nearest to it.", "In its projected form, r²SCAN sees the spin density only along the direction that is being tested, so a tilt of the spins away from that direction has no exchange field.", "The finest k-mesh has 5,488 points. The directions' energies are summed on it by tetrahedra, which have no smearing but converge more slowly with the k-mesh. The density, the spin and orbital moments and the elements' shares have a Gaussian smearing of 0.1 eV. The PAW data and the cutoff, of 528 eV, are the defaults of the DFT code."]}, "run_times": {"this_property": ["r²SCAN single point (4 atoms, 686 k-points, spin-polarised): 8 s on 4 vCPUs (Intel Xeon).", "NumPy and SciPy, dipolar sum over the spin density: 1 s on 4 vCPUs (Intel Xeon).", "r²SCAN single point with force-theorem magnetic anisotropy, continued from the converged state (4 atoms, 686 k-points, 5,488-point k-mesh for the non-self-consistent bands, spin-polarised): 60 s on 4 vCPUs (Intel Xeon).", "Together these used 4.6 vCPU-minutes."]}}